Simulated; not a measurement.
{"formula": "LaBiSb2", "space_group": "P4/mmm", "property": "Bader charges", "method": {"name": "r²SCAN+rVV10, with Bader's analysis of the density", "program": "our DFT code", "known_error": "In our tests on over 100 crystals, our DFT code's and VASP's mean charges of an element differed by 0.01 e in the median, and by about 0.3 e at most, in perchlorates, where our DFT code's match a calculation with all the electrons."}, "notes": ["A Bader charge is not an oxidation state: in a salt it's usually smaller, and in an alloy it also counts how the atoms share the space.", "Our own script averages the atoms' charges, and gives any maximum of the density on a bond between two like atoms of a non-metal or metalloid to those atoms.", "Electrons between the atoms, as in an electride, count as an atom's unless the density has a maximum there.", "The values leave out spin–orbit coupling."], "structure": {"cell": {"a": 5.099, "c": 4.469}, "sites": [["La", "1a", 0, 0, 0], ["Bi", "1c", 0.5, 0.5, 0], ["Sb", "2e", 0, 0.5, 0.5]], "relaxed_in": "r²SCAN+rVV10", "starting_structure": "a calculated one from the Alexandria database"}, "values": {"mean_charges_e": {"La": 1.49, "Bi": -0.16, "Sb": -0.67}, "mean_basin_volumes_Å3": {"La": 22.9, "Bi": 30.2, "Sb": 31.6}}, "ground_state": {"method": "r²SCAN+rVV10", "program": "our DFT code", "energy_above_hull_meV_per_atom": 110, "magnetic_order": "none"}, "run_times": {"this_property": ["Our DFT code, r²SCAN+rVV10 single point with Bader charges (4 atoms, 1,800 k-points): 24 s on 4 vCPUs (AMD EPYC)."]}}